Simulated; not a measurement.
{"formula": "Sr3Ni6As2P4", "space_group": "Immm", "property": "Bader charges", "method": {"name": "r²SCAN, with Bader's analysis of the density", "program": "our DFT code", "known_error": "In our tests on over 100 crystals, our DFT code's and VASP's mean charges of an element differed by 0.01 e in the median, and by about 0.3 e at most, in perchlorates, where our DFT code's match a calculation with all the electrons."}, "notes": ["A Bader charge is not an oxidation state: in a salt it's usually smaller, and in an alloy it also counts how the atoms share the space.", "Our own script averages the atoms' charges, and gives any maximum of the density on a bond between two like atoms of a non-metal or metalloid to those atoms.", "Electrons between the atoms, as in an electride, count as an atom's unless the density has a maximum there."], "values": {"mean_charges_e": {"Sr": 1.42, "Ni": 0.06, "As": -0.72, "P": -0.79}, "mean_basin_volumes_Å3": {"Sr": 18.2, "Ni": 12.6, "As": 22.9, "P": 20.9}}, "structure": {"cell": {"a": 3.939, "b": 11.121, "c": 11.849}, "sites": [["Sr", "2a", 0, 0, 0], ["Sr", "4i", 0, 0, 0.326], ["Ni", "4h", 0, 0.2544, 0.5], ["Ni", "8l", 0, 0.2474, 0.1739], ["As", "4g", 0, 0.3574, 0], ["P", "8l", 0, 0.3469, 0.3359]], "relaxed_in": "r²SCAN", "starting_structure": "a calculated one, made by putting other elements into a structure from the Materials Project or the Crystallography Open Database and relaxing it with the learned potential PET-OMat"}, "ground_state": {"method": "r²SCAN", "program": "our DFT code", "energy_above_hull_meV_per_atom": 50, "magnetic_order": "none"}, "run_times": {"this_property": ["Our DFT code, r²SCAN single point with Bader charges (15 atoms, 324 k-points): 21 s on 16 vCPUs (AMD EPYC)."]}}